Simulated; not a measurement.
{"material": "amorphous SiO₂/largely crystalline HfO₂ with an oxide layer of 75% Gd and 25% Dy", "family": "dipole layers between amorphous silica and largely crystalline hafnia", "design": {"dopant": "Dy", "codopant": "Gd", "share": 75}, "added_cations_1e14_per_cm2": {"Dy": 1.81, "Gd": 5.44}, "method": "Learned potentials made this structure. NEP89 quenched the two films, and PET-MAD relaxed them, and then, with every mass set to 25 u, melted the middle of the stack at 5000 K, held it at 3200 K for 4.5 ps, cooled it to 1400 K in 9 ps and then to 100 K, and relaxed it. r²SCAN in VASP at 420 eV (PAW, Γ point, dipole correction) then relaxed it for up to 12 steps, towards 0.12 eV/Å. Atoms tagged 0 stayed where the potentials put them, and those tagged 2 moved as one body. A threshold shift is the vacuum step of a blank, which is the same stack with a layer of HfO₂, less this stack's. The learned potential is poor for open 4f shells, so it melted Y in place of Dy, and only the DFT relaxation tells the two apart. There Dy is trivalent, with its 4f electrons held in the core, so their levels are left out of the gap. The learned potential is poor for open 4f shells, so it melted Y in place of Gd, and only the DFT relaxation tells the two apart. There Gd is trivalent, with its 4f electrons held in the core, so their levels are left out of the gap. Our DFT code has no PAW file of Eu, Gd or Yb with 4f in the core, so VASP calculated these cells. The undoped ones are our DFT code's.", "check_against_measurements": "This method missed its check: for six elements, differences between mean shifts were 0.32 V off, where 0.25 was allowed and predicting no change gives 0.44. That supports a large change's direction, and not its size. The other quantities are unchecked. Measured with Dy alone, in other stacks: about −0.25 V from a 1 nm cap, of which an unknown share reached the interface (Van Elshocht et al., Journal of Vacuum Science and Technology B 27, 209, 2009). Measured with Gd alone, in other stacks: about −0.35 V from a cap of unknown dose, though +0.11 V without the gate's silicon overlayer (Caraveo-Frescas et al., Applied Physics Letters, 2012).", "limits": "There is no silicon channel, gate metal or fixed charge, and the layer was put at the interface by hand. The potentials have no explicit long-range electrostatics. PET-MAD's energies favour large dipoles more than r²SCAN's do, so it probably exaggerates differences between layers. The slab's free faces can set its gap. The melt's height is fixed by an assumed volume for each oxide, which the added thickness mostly repeats.", "note": "This is one small glass. Its step scatters from glass to glass by 0.6 to 1.2 V, depending on the layer, so only the mean of many is a prediction. A state's shares are of its weight inside VASP's PAW spheres, and another division would give other shares.", "caution": "Some of these results are doubtful; see the notes after them.", "zero_of_the_shifts": "The blank only adds HfO₂ to HfO₂, which should shift nothing, yet its vacuum step lies 0.26 ± 0.05 V from that of the stack with no layer, for an unknown cause. So the zero of these shifts is unsure by about that much, and those from the blank were mostly more negative than the measured ones.", "threshold_shift_of_all_cells_V": {"mean": -0.475, "standard_error": 0.069, "cells": 128, "mean_from_the_stack_with_no_layer": -0.21}, "r2SCAN": {"vacuum_step_hafnia_less_silica_eV": -1.232, "slab_gap_eV": 4.18, "highest_filled_state_shares": {"Si": 0.0, "O": 0.89, "Hf": 0.03, "Dy": 0.0, "Gd": 0.08}, "lowest_empty_state_shares": {"Si": 0.0, "O": 0.14, "Hf": 0.84, "Dy": 0.0, "Gd": 0.01}, "threshold_shift_V": -0.009, "largest_force_left_eV_per_angstrom": 0.139, "dopants": {"Dy": {"effective_coordination_number": 5.06, "oxygen_bond_angstrom": 2.257, "share_of_its_oxygens_on_Si": 0.5, "share_of_its_oxygens_on_Hf": 0.58}, "Gd": {"effective_coordination_number": 5.48, "oxygen_bond_angstrom": 2.279, "share_of_its_oxygens_on_Si": 0.43, "share_of_its_oxygens_on_Hf": 0.6}}, "Si_O_Si_bridges": 40, "oxygens_on_one_Si": 16, "O_O_bonds": 0}, "structure_from_the_learned_potentials": {"cell_angstrom": [10.5, 10.5, 29.0], "elements": "Si Si O O O O Si Si O Si Si Si O O Si O O O O O Si Si Si O Si Si O O Si Si O Si O O O O O Si Si O O O O O O O O O O O Si O Si O O O Si O O O Si O O O O O O O O Si Si O O O O O Hf Hf Hf O O O Hf O O O O O Hf O Hf O Hf O O O O Hf O O Hf O Hf Hf Hf O O Hf Hf O Hf O O O O O Hf O O O O O Hf Hf Hf O Hf O Hf O O O O O O Hf O O O O O Hf O Hf Dy O O O O Gd Dy O O Gd O Gd O Gd O O O Gd O Gd", "tags": "11101110100010000010101010011111000100001110011001001010010111100110010111211111121212222121212112221222111211222212111221212112221111222222112111111111111111111111", "positions_angstrom": [[1.674, 1.589, 11.363], [8.055, 1.102, 9.089], [1.747, 5.618, 9.401], [2.651, 1.291, 7.124], [2.582, 1.691, 12.704], [7.89, 7.664, 12.949], [4.307, 8.545, 12.421], [8.625, 1.405, 6.014], [9.155, 2.989, 16.34], [2.862, 2.906, 7.054], [1.826, 6.92, 8.407], [10.411, 3.842, 5.965], [4.48, 6.855, 12.447], [6.499, 3.457, 7.288], [7.624, 4.631, 7.332], [4.256, 3.054, 6.133], [7.015, 5.874, 6.508], [8.949, 10.359, 5.592], [5.784, 9.137, 12.768], [7.37, 8.236, 5.466], [9.62, 0.014, 11.481], [3.783, 0.12, 7.161], [2.482, 4.231, 9.849], [3.461, 9.398, 6.13], [7.361, 9.189, 13.23], [7.291, 8.768, 8.672], [8.755, 1.414, 7.658], [8.374, 4.746, 13.762], [9.215, 3.594, 12.947], [7.696, 3.973, 10.28], [0.245, 1.1, 12.06], [3.712, 5.401, 12.477], [2.096, 7.242, 5.261], [6.136, 8.044, 7.782], [7.091, 1.838, 5.528], [2.383, 5.361, 13.426], [9.135, 4.276, 6.877], [0.604, 6.722, 5.748], [6.324, 7.329, 6.319], [3.176, 3.6, 8.513], [1.62, 2.997, 10.526], [10.411, 9.134, 11.477], [7.39, 2.442, 9.745], [7.843, 4.937, 8.896], [9.776, 2.42, 5.383], [7.605, 8.006, 10.02], [1.739, 8.315, 9.285], [1.421, 3.504, 6.548], [3.222, 7.095, 7.584], [9.026, 3.787, 11.31], [3.409, 7.758, 6.106], [8.639, 8.682, 7.713], [5.513, 1.128, 16.293], [4.869, 7.239, 5.597], [3.814, 8.839, 10.908], [10.0, 7.893, 5.483], [8.78, 8.806, 6.065], [2.099, 0.326, 10.417], [7.026, 10.352, 8.92], [6.679, 4.748, 11.228], [0.745, 5.539, 13.47], [4.682, 4.466, 13.372], [0.251, 6.266, 12.178], [5.224, 0.85, 6.937], [3.758, 9.966, 8.622], [8.796, 7.503, 16.441], [3.483, 4.756, 11.019], [0.204, 5.249, 5.128], [0.657, 6.54, 7.366], [2.805, 9.478, 9.825], [5.748, 2.313, 6.416], [9.263, 0.615, 10.039], [6.025, 7.593, 17.894], [0.464, 4.369, 17.919], [7.87, 2.488, 23.867], [10.129, 9.564, 14.504], [5.484, 5.911, 16.964], [7.625, 2.531, 17.734], [5.154, 7.658, 19.776], [4.424, 1.629, 15.256], [3.863, 2.282, 19.937], [2.62, 5.993, 23.86], [10.266, 7.427, 19.57], [10.312, 2.491, 23.81], [6.559, 5.967, 15.333], [7.872, 5.987, 23.862], [2.613, 9.492, 23.864], [10.266, 7.744, 21.853], [9.016, 7.74, 23.439], [3.429, 7.486, 18.96], [6.43, 9.488, 22.339], [7.465, 0.588, 18.69], [9.017, 0.737, 23.442], [1.124, 5.866, 20.158], [7.543, 4.235, 22.05], [2.213, 3.699, 16.156], [9.008, 8.943, 19.099], [3.764, 0.739, 23.44], [5.016, 0.738, 21.855], [7.545, 0.736, 22.053], [5.01, 3.94, 19.803], [5.016, 7.737, 21.853], [3.764, 7.741, 23.436], [3.766, 4.24, 23.441], [9.671, 0.328, 18.993], [6.466, 2.616, 20.127], [1.052, 1.167, 18.106], [1.18, 5.993, 22.333], [0.664, 2.638, 16.756], [0.315, 6.275, 14.904], [6.43, 5.987, 22.338], [7.544, 7.74, 22.052], [5.016, 4.239, 21.856], [10.267, 0.739, 21.854], [0.945, 9.845, 20.077], [10.313, 5.992, 23.807], [0.122, 8.094, 15.857], [1.136, 2.608, 20.29], [9.211, 2.479, 19.064], [2.294, 7.744, 22.045], [2.295, 0.743, 22.048], [3.767, 10.35, 18.934], [6.429, 2.485, 22.34], [9.029, 0.829, 15.004], [1.177, 9.493, 22.334], [4.243, 4.754, 18.186], [5.502, 0.786, 19.548], [10.308, 9.493, 23.809], [1.181, 2.492, 22.336], [2.619, 2.492, 23.865], [0.602, 1.486, 15.117], [9.373, 0.097, 16.995], [9.103, 5.871, 19.493], [7.546, 9.741, 14.756], [5.055, 9.488, 23.807], [9.017, 4.237, 23.437], [5.061, 2.488, 23.813], [5.062, 5.992, 23.813], [7.865, 9.489, 23.872], [2.295, 4.242, 22.05], [5.897, 5.857, 20.208], [10.217, 4.199, 19.747], [10.267, 4.238, 21.851], [2.239, 0.956, 19.706], [8.58, 5.304, 15.929], [7.01, 4.441, 17.522], [0.75, 7.43, 17.77], [8.235, 10.281, 12.341], [6.072, 9.428, 20.214], [1.616, 10.338, 13.962], [3.184, 3.089, 14.328], [3.217, 9.008, 13.459], [0.262, 3.96, 13.45], [9.271, 7.407, 11.192], [3.743, 6.688, 16.384], [3.542, 8.821, 17.118], [5.478, 1.964, 17.744], [7.509, 9.176, 17.144], [7.112, 1.472, 15.977], [8.778, 2.171, 13.552], [5.395, 10.046, 16.677], [2.262, 5.688, 17.801], [1.838, 9.206, 15.909], [6.57, 5.786, 13.099]]}, "structure_after_r2SCAN": {"cell_angstrom": [10.5, 10.5, 29.0], "elements": "Si Si O O O O Si Si O Si Si Si O O Si O O O O O Si Si Si O Si Si O O Si Si O Si O O O O O Si Si O O O O O O O O O O O Si O Si O O O Si O O O Si O O O O O O O O Si Si O O O O O Hf Hf Hf O O O Hf O O O O O Hf O Hf O Hf O O O O Hf O O Hf O Hf Hf Hf O O Hf Hf O Hf O O O O O Hf O O O O O Hf Hf Hf O Hf O Hf O O O O O O Hf O O O O O Hf O Hf Dy O O O O Gd Dy O O Gd O Gd O Gd O O O Gd O Gd", "tags": "11101110100010000010101010011111000100001110011001001010010111100110010111211111121212222121212112221222111211222212111221212112221111222222112111111111111111111111", "positions_angstrom": [[1.57, 1.58, 11.226], [8.051, 1.092, 9.07], [1.73, 5.626, 9.406], [2.651, 1.291, 7.124], [2.525, 1.659, 12.52], [8.042, 7.549, 12.72], [4.272, 8.457, 12.423], [8.625, 1.405, 6.014], [8.91, 2.713, 16.004], [2.862, 2.906, 7.054], [1.826, 6.92, 8.407], [10.411, 3.842, 5.965], [4.361, 6.779, 12.35], [6.499, 3.457, 7.288], [7.624, 4.631, 7.332], [4.256, 3.054, 6.133], [7.015, 5.874, 6.508], [8.949, 10.359, 5.592], [5.832, 8.885, 12.546], [7.37, 8.236, 5.466], [9.607, -0.089, 11.356], [3.783, 0.12, 7.161], [2.424, 4.202, 9.824], [3.461, 9.398, 6.13], [7.402, 9.018, 13.006], [7.291, 8.768, 8.672], [8.755, 1.414, 7.658], [8.362, 4.706, 13.709], [9.152, 3.569, 12.845], [7.644, 3.953, 10.24], [0.199, 1.004, 11.963], [3.681, 5.304, 12.454], [2.096, 7.242, 5.261], [6.136, 8.044, 7.782], [7.091, 1.838, 5.528], [2.352, 5.216, 13.389], [9.135, 4.276, 6.877], [0.604, 6.722, 5.748], [6.324, 7.329, 6.319], [3.176, 3.6, 8.513], [1.47, 2.998, 10.412], [10.396, 9.032, 11.282], [7.39, 2.419, 9.724], [7.843, 4.937, 8.896], [9.776, 2.42, 5.383], [7.579, 8.004, 10.02], [1.703, 8.319, 9.243], [1.421, 3.504, 6.548], [3.222, 7.095, 7.584], [9.004, 3.911, 11.221], [3.409, 7.758, 6.106], [8.639, 8.682, 7.713], [5.305, 0.931, 15.934], [4.869, 7.239, 5.597], [3.62, 8.892, 10.999], [10.0, 7.893, 5.483], [8.78, 8.806, 6.065], [1.992, 0.353, 10.247], [7.026, 10.352, 8.92], [6.535, 4.62, 11.151], [0.73, 5.448, 13.439], [4.667, 4.389, 13.346], [0.309, 6.315, 12.212], [5.224, 0.85, 6.937], [3.758, 9.966, 8.622], [8.655, 7.347, 16.191], [3.426, 4.632, 11.014], [0.204, 5.249, 5.128], [0.657, 6.54, 7.366], [2.747, 9.496, 9.789], [5.748, 2.313, 6.416], [9.292, 0.587, 9.946], [5.779, 7.384, 17.527], [0.029, 4.282, 17.415], [7.577, 2.299, 23.418], [10.004, 9.455, 14.195], [5.266, 5.693, 16.631], [7.39, 2.304, 17.385], [4.869, 7.472, 19.35], [4.139, 1.349, 14.947], [3.62, 2.1, 19.51], [2.327, 5.804, 23.412], [10.0, 7.277, 19.179], [10.018, 2.302, 23.361], [6.522, 5.861, 15.174], [7.579, 5.798, 23.413], [2.32, 9.303, 23.416], [9.972, 7.554, 21.404], [8.723, 7.551, 22.991], [3.19, 7.28, 18.48], [6.136, 9.299, 21.891], [7.236, 0.425, 18.344], [8.724, 0.548, 22.993], [0.825, 5.667, 19.741], [7.25, 4.045, 21.602], [2.002, 3.495, 15.94], [8.772, 8.82, 18.798], [3.47, 0.55, 22.991], [4.722, 0.549, 21.406], [7.252, 0.546, 21.605], [4.793, 3.746, 19.346], [4.723, 7.548, 21.404], [3.47, 7.552, 22.988], [3.473, 4.051, 22.993], [9.477, 0.186, 18.69], [6.211, 2.402, 19.735], [0.827, 0.972, 17.757], [0.887, 5.804, 21.885], [0.416, 2.456, 16.463], [0.344, 6.129, 14.894], [6.137, 5.798, 21.89], [7.251, 7.55, 21.603], [4.722, 4.049, 21.408], [9.974, 0.55, 21.405], [0.715, 9.66, 19.704], [10.019, 5.803, 23.358], [-0.084, 8.026, 15.589], [0.881, 2.437, 19.853], [8.992, 2.312, 18.684], [2.001, 7.554, 21.597], [2.002, 0.553, 21.6], [3.533, 10.158, 18.527], [6.136, 2.296, 21.891], [8.848, 0.717, 14.704], [0.884, 9.303, 21.886], [3.959, 4.552, 17.779], [5.253, 0.588, 19.144], [10.015, 9.303, 23.361], [0.887, 2.302, 21.888], [2.325, 2.303, 23.417], [0.406, 1.347, 14.839], [9.168, -0.048, 16.682], [8.84, 5.713, 19.019], [7.458, 9.552, 14.54], [4.761, 9.299, 23.359], [8.724, 4.047, 22.989], [4.767, 2.299, 23.365], [4.769, 5.803, 23.364], [7.572, 9.299, 23.424], [2.001, 4.052, 21.602], [5.614, 5.673, 19.782], [9.958, 4.063, 19.322], [9.973, 4.048, 21.403], [2.039, 0.77, 19.31], [8.498, 5.15, 15.912], [6.749, 4.204, 17.284], [0.535, 7.352, 17.471], [8.216, 10.214, 12.208], [5.807, 9.23, 19.786], [1.551, 10.237, 13.746], [3.086, 2.991, 14.148], [3.374, 8.922, 13.643], [0.215, 3.883, 13.324], [9.391, 7.21, 10.897], [3.587, 6.448, 15.908], [3.429, 8.61, 16.596], [5.256, 1.784, 17.37], [7.314, 8.99, 16.872], [6.87, 1.326, 15.578], [8.655, 2.116, 13.276], [5.252, 9.866, 16.35], [1.976, 5.54, 17.276], [1.587, 9.147, 15.691], [6.574, 5.798, 12.968]]}, "notes_on_the_results": {"known_limit": "Where our DFT code holds a lanthanide's 4f shell in the core, it uses pslibrary's PAW files with an added f projector. That projector was set by agreement with VASP, so a repeat in VASP isn't wholly independent. "}, "run_times": ["melt and quench of 2 cells with the learned potential PET-MAD, 64 runs (164 atoms): 1,963 to 4,196 s each on 4 vCPUs (AMD EPYC, Intel Xeon).", "r²SCAN relaxation in VASP, 128 runs (164 atoms): 984 to 3,728 s each on 16 vCPUs (AMD EPYC, Intel Xeon).", "HSE06 single point in VASP, 4 runs (164 atoms): 1,331 to 1,927 s each on 16 vCPUs (AMD EPYC, Intel Xeon)."]}